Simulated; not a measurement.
{"formula": "SrAu2Ga2Sn", "space_group": "P-3m1", "property": "optical response and colour of a metal", "method": {"name": "r²SCAN", "program": "dft", "known_error": "In our tests on 21 metals, its reflectance near 633 nm missed the measured one by 4 percentage points in the median, but by 19 to 28 in copper, TiN and AuAl₂, and in an earlier test by 38 in VN."}, "notes": ["The spectrum is that of independent particles, without local fields or spin–orbit coupling. The free electrons' damping isn't calculated, but taken as 0.1 eV. The transitions between bands are smeared by 0.1 eV, and their lifetimes, which would smooth peaks and dips, are left out.", "A reflectance is a flat surface's at normal incidence, and the colour is that of its mirror reflection in daylight. They and ε are means over polarisations. The film is free-standing and has that mean ε, and the sunlight is AM1.5G. The sphere is far smaller than the wavelength, and a value for a range is a mean over photon energy.", "r²SCAN puts the filled d bands of Au too high, so any transitions from them begin too low, in a true metal by some tenths of an eV.", "The lowest plasmon is taken as the first energy at which ε₁ rises through zero with an ε₂ under 2, or under 5 if that zero is sharp. The strongest peak of energy loss can lie far higher. Over 8 eV ε₁ often grazes zero, so the plasmon can be many eV wide, and another zero could have counted. Its energy hasn't been tested against measurement.", "The remaining notes are on the crystal's structure and ground state.", "r²SCAN puts grey tin, the reference for Sn, about 0.1 eV per atom too far below white tin, the metal (against the real difference in Mehl et al., arXiv:2010.07168). So a metal's formation energy can be about 0.1 eV too high for each Sn atom, as our fit to measured intermetallics also finds, with a wide scatter. That changes its energy above the hull only where elemental Sn is a competing phase."], "values": {"unscreened_plasma_energy_of_free_electrons_eV": 6.38, "least_unscreened_plasma_energy_over_polarisations_eV": 3.33, "polarisation_of_plasmon_and_onset": "across c", "lowest_plasmon_eV": 12.0, "interband_onset_eV": null, "reflectance_percent": {"450 nm": 67, "550 nm": 73, "633 nm": 77, "650 nm": 78}, "permittivity_at_633_nm": {"ε1": -16, "ε2": 20}, "interband_ε2": {"0.5 eV": 41, "0.75 eV": 43, "1 eV": 40, "1.25 eV": 35, "1.5 eV": 23, "2 eV": 18, "3 eV": 8.5, "5 eV": 4.2}, "plasmonic_quality_−ε1/ε2_at_633_nm": 0.8, "colour_CIELAB": {"L*": 89, "a*": 1, "b*": 5, "C*": 5}, "sunlight_absorbed_by_an_opaque_piece_percent": 27, "daylight_through_a_10_nm_film_percent": 24, "width_of_hyperbolic_range_eV": 0.0, "absorption_of_a_small_sphere_in_water_um2_per_um3": {"400 to 700 nm": 15, "700 to 1350 nm": 2.4}, "mean_interband_ε2_from_800_to_2500_nm": 37}, "structure": {"cell": {"a": 4.5, "c": 7.745}, "sites": [["Sr", "1a", 0, 0, 0], ["Au", "2d", "1/3", "2/3", 0.2911], ["Ga", "2d", "1/3", "2/3", 0.7346], ["Sn", "1b", 0, 0, 0.5]], "relaxed_in": "r²SCAN", "starting_structure": "a calculated one from the Alexandria database"}, "ground_state": {"method": "r²SCAN", "program": "dft", "energy_above_hull_meV_per_atom": 112, "magnetic_order": "none"}, "notes_on_the_results": {"notes": ["The free electrons' plasma energy is 6.38 eV (7.5 across c and 3.3 along c). The plasmon is given for light polarised across c, where the crystal conducts best. With the transitions between bands, the lowest plasmon lies at 12.00 eV, where that polarisation's ε₁ rises through zero and ε₂, with the free electrons' part, is 0.75.", "For light polarised across c, the ε₂ of the transitions between bands is already over 1 at 0.3 eV, the lowest energy that is looked at, so no onset is given. A clear window, in which it stays under 1 just above the plasmon, is looked for only where the plasmon lies under 5 eV.", "At 633 nm, by axis, ε is −23 + 11i across c and −1.7 + 37i along c. Depending on the polarisation, it reflects 84% across c and 64% along c, a contrast of 21 points by the unrounded values.", "The absorption of a small sphere of it in water has no strong, clear peak between 0.5 and 5 eV, but rises to 123 μm² per μm³ by 5 eV. The sphere's plasmon needs ε₁ near −3.5 and a small ε₂.", "From 0.62 eV to 1.93 eV, ε₁ is negative for one polarisation and positive for another. But to count as hyperbolic it has to be larger in size than ε₂ in both, and no such range is 0.05 eV wide. Within that stretch it comes nearest at 1.60 eV, where ε is −36 + 23i across c and 20 + 21i along c."]}, "run_times": {"this_property": ["r²SCAN single point with independent-particle optics (6 atoms, 576 k-points, 89 bands, k·p interpolation between the k-points): 54 s on 4 vCPUs (AMD EPYC)."]}}